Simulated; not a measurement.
{"formula": "La6O5N", "space_group": "C2/m", "property": "optical response and colour of a metal", "method": {"name": "r²SCAN", "program": "dft", "known_error": "In our tests on 21 metals, its reflectance near 633 nm missed the measured one by 4 percentage points in the median, but by 19 to 28 in copper, TiN and AuAl₂, and in an earlier test by 38 in VN."}, "notes": ["The spectrum is that of independent particles, without local fields or spin–orbit coupling. The free electrons' damping isn't calculated, but taken as 0.1 eV. The transitions between bands are smeared by 0.1 eV, and their lifetimes, which would smooth peaks and dips, are left out.", "A reflectance is a flat surface's at normal incidence, and the colour is that of its mirror reflection in daylight. They and ε are means over polarisations. The film is free-standing and has that mean ε, and the sunlight is AM1.5G. The sphere is far smaller than the wavelength, and a value for a range is a mean over photon energy. The dip is the lowest clear local minimum from 390 to 750 nm, and its place is only rough.", "r²SCAN misplaces the f levels of La, so the transitions from or to them are unreliable.", "The lowest plasmon is taken as the first energy at which ε₁ rises through zero with an ε₂ under 2, or under 5 if that zero is sharp. The strongest peak of energy loss can lie far higher."], "structure": {"cell": {"a": 6.332, "b": 10.962, "c": 6.339, "beta": 109.45}, "sites": [["La", "4i", 0.2515, 0, 0.7467], ["La", "8j", 0.248, 0.3349, 0.7483], ["O", "2a", 0, 0, 0], ["O", "4g", 0, 0.3366, 0], ["O", "4h", 0, 0.1673, 0.5], ["N", "2d", 0, 0.5, 0.5]], "relaxed_in": "r²SCAN", "starting_structure": "a guess, made by putting other elements into another crystal's structure, and relaxing or resizing it with learned potentials"}, "values": {"unscreened_plasma_energy_of_free_electrons_eV": 5.82, "least_unscreened_plasma_energy_over_polarisations_eV": 5.6, "polarisation_of_plasmon_and_onset": "none, as they are those of the mean ε", "lowest_plasmon_eV": 2.66, "interband_onset_eV": null, "width_of_clear_window_above_plasmon_eV": 0.15, "reflectance_percent": {"450 nm": 8, "550 nm": 68, "633 nm": 76, "650 nm": 78}, "permittivity_at_633_nm": {"ε1": -5.1, "ε2": 2.0}, "dip_in_reflectance": {"wavelength_nm": 430, "reflectance_percent": 6}, "interband_ε2": {"0.5 eV": 5.9, "0.75 eV": 1.4, "1 eV": 0.51, "1.25 eV": 0.25, "1.5 eV": 0.39, "2 eV": 1.5, "3 eV": 1.4, "5 eV": 1.4}, "plasmonic_quality_−ε1/ε2_at_633_nm": 2.6, "colour_CIELAB": {"L*": 85, "a*": -11, "b*": 65, "C*": 66}, "sunlight_absorbed_by_an_opaque_piece_percent": 26, "daylight_through_a_10_nm_film_percent": 82, "width_of_hyperbolic_range_eV": 0.0, "absorption_of_a_small_sphere_in_water_um2_per_um3": {"400 to 700 nm": 57, "700 to 1350 nm": 4.3}, "mean_interband_ε2_from_800_to_2500_nm": 1.1}, "ground_state": {"method": "r²SCAN", "program": "dft", "energy_above_hull_meV_per_atom": 1, "magnetic_order": "none"}, "notes_on_the_results": {"notes": ["The free electrons' plasma energy is 5.82 eV (6.0 at 3° from a, 5.9 along b and 5.6 nearly perpendicular to the ab plane). With the transitions between bands, the lowest plasmon lies at 2.66 eV, where the mean ε₁ rises through zero and ε₂, with the free electrons' part, is 0.94.", "Up to 8 eV, the mean ε₂ of the transitions between bands has local peaks of 1.6 at 1.9 eV, 3.4 at 3.4 eV and 3.3 at 5.5 eV. It is already over 1 at 0.3 eV, the lowest energy that is looked at, so no onset is given. But it falls under 1 higher up. Counting only energies below 5 eV, it stays there longest from 0.83 eV, and that stretch ends at 1.65 eV. It stays under 1 from the plasmon up to 2.81 eV, which is a clear window of 0.15 eV.", "Between 0.5 and 5 eV, a small sphere of it in water absorbs with its most prominent peak at 2.22 eV, where its cross-section for each volume is 150 μm² per μm³ and ε is −3.2 + 1.5i. The sphere's plasmon needs ε₁ near −3.5 and a small ε₂."]}, "run_times": {"this_property": ["r²SCAN single point with independent-particle optics (12 atoms, 288 k-points, 144-point k-mesh for the optics, 188 bands, k·p interpolation between the k-points): 66 s on 16 vCPUs (AMD EPYC)."]}}